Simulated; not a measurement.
{"material": "amorphous Hf₀.₇B₀.₃O₁.₅₉N₀.₁₈ on 4H-SiC", "family": "amorphous insulators on GaN and silicon carbide", "design": {"channel": "4H-SiC", "host": "Hf", "guest": "B", "share": 0.3, "nitrogen": 0.1}, "what": "one periodic stack of amorphous Hf₀.₇B₀.₃O₁.₅₉N₀.₁₈ and 4H-SiC(0001), with two interfaces", "formula": "Hf26B11C120H24N7O70Si120", "method": "Quenched from the melt with the learned potential PET-MAD, and partly relaxed in r²SCAN with the channel's inner planes held. The barriers use this stack's line-up, HSE06 edges for the channel, and dielectric-dependent PBE0 edges for the vibrating glass. The channel is two mirrored halves, whose backs are capped with hydrogen and face each other across a gap.", "check_against_measurements": {"summary": "Barriers for holes were compared with 18 photoemission values from three groups, mostly of simple oxides on GaN. A change of insulator within one group's values was 0.63 eV off, against 1.03 eV for predicting no change, but among the metal oxides alone it was hardly better than predicting no change. Barriers for electrons failed the same check (1.6 eV off, no better than no change), and oxynitrides, the interface's own dipole and the other properties are unchecked.", "properties": {"barrier for holes": {"bar": "missed, with an error in a change of 0.63 eV, where 0.5 was allowed and predicting no change gives 1.03", "least_change_taken_as_resolved": "0.65 eV"}}, "failed": {"barrier for electrons": "an error in a change of 1.63 eV, against a bar of 0.50 and 1.60 for predicting no change"}}, "known_limit": "Against 12 measured cases on GaN and SiC, ten of this method's conduction edges were within about 0.8 eV, as often high as low. MgO's was about 3 eV too low, and that of an oxide of Al and Ti 1.5 eV too high. So a change in the barrier for electrons between insulators was no better than predicting none.", "caveats": ["By our own rule, a cell is partly crystallised if its cations' strongest Bragg peak is over half a perfect crystal's. Glassy ones have 0.15 to 0.4 of it, and some lie between.", "The hybrid's gaps of these glasses can miss those of real films by about 2 eV either way. Silica's is 9.9 eV against a measured 8.9 (Afanas'ev and Stesmans, 2000), and MgO's barriers on GaN are 2.3 eV for holes and 0.1 for electrons, against a measured 1.2 and 2.8 (Supardan and colleagues, 2019)."], "against_photoemission": "This very pair wasn't compared. In the check's HfO₂ on 4H-SiC, the insulator's conduction edge over the channel's valence edge is 0.23 eV above one group's measured value, and the barrier for holes is 0.57 eV above one group's measured value. Nitrogen moves the valence edge, and this design may miss by another amount.", "quench_ps": 13.8, "partly_crystallised": false, "strongest_bragg_peak_of_the_cations": 0.265, "barriers_ev": {"electrons": 0.837, "holes": 1.732}, "r2scan_gap_at_one_k_point_ev": 2.311, "largest_force_left_ev_angstrom": 0.117, "structure_from_learned_potential": {"lattice_angstrom": [[9.228, 5.328, 0.0], [-9.228, 5.328, 0.0], [0.0, 0.0, 45.836]], "sites_fractional": [["Si", 0.0062, 0.5052, 0.5962], ["Si", 0.1639, 0.8404, 0.5965], ["Si", 0.999, 0.9981, 0.5972], ["Si", 0.1704, 0.3348, 0.6], ["Si", 0.3265, 0.6681, 0.598], ["Si", 0.3349, 0.1716, 0.5974], ["Si", 0.4983, 0.5056, 0.5964], ["Si", 0.6674, 0.8376, 0.5972], ["Si", 0.5019, 0.0072, 0.6008], ["Si", 0.6713, 0.3395, 0.5966], ["Si", 0.8299, 0.6624, 0.5954], ["Si", 0.8395, 0.1678, 0.5977], ["C", 0.1673, 0.6743, 0.5831], ["C", 0.3356, 0.0043, 0.5848], ["C", 0.1651, 0.1668, 0.5846], ["C", 0.3306, 0.5029, 0.5841], ["C", 0.4977, 0.8365, 0.5859], ["C", 0.5025, 0.3384, 0.5839], ["C", 0.6662, 0.6697, 0.5836], ["C", 0.8345, 0.0002, 0.5834], ["C", 0.6696, 0.1696, 0.5855], ["C", 0.8372, 0.5009, 0.5826], ["C", 0.9954, 0.8324, 0.5831], ["C", 0.0047, 0.3363, 0.5847], ["Si", 0.167, 0.6682, 0.5424], ["Si", 0.3343, 0.0007, 0.5433], ["Si", 0.166, 0.1668, 0.5432], ["Si", 0.3322, 0.5002, 0.543], ["Si", 0.4991, 0.834, 0.5437], ["Si", 0.5003, 0.3341, 0.5428], ["Si", 0.6664, 0.6673, 0.5425], ["Si", 0.8338, 0.9999, 0.5426], ["Si", 0.6669, 0.1668, 0.5435], ["Si", 0.8341, 0.4998, 0.5421], ["Si", 0.9991, 0.8332, 0.5423], ["Si", 0.0012, 0.3336, 0.5433], ["C", 0.1667, 0.5, 0.5293], ["C", 0.3333, 0.8333, 0.5293], ["C", 0.1667, 1.0, 0.5293], ["C", 0.3333, 0.3333, 0.5293], ["C", 0.5, 0.6667, 0.5293], ["C", 0.5, 0.1667, 0.5293], ["C", 0.6667, 0.5, 0.5293], ["C", 0.8333, 0.8333, 0.5293], ["C", 0.6667, 1.0, 0.5293], ["C", 0.8333, 0.3333, 0.5293], ["C", 0.0, 0.6667, 0.5293], ["C", 0.0, 0.1667, 0.5293], ["Si", 0.1667, 0.5, 0.488], ["Si", 0.3333, 0.8333, 0.488], ["Si", 0.1667, 1.0, 0.488], ["Si", 0.3333, 0.3333, 0.488], ["Si", 0.5, 0.6667, 0.488], ["Si", 0.5, 0.1667, 0.488], ["Si", 0.6667, 0.5, 0.488], ["Si", 0.8333, 0.8333, 0.488], ["Si", 0.6667, 1.0, 0.488], ["Si", 0.8333, 0.3333, 0.488], ["Si", 0.0, 0.6667, 0.488], ["Si", 0.0, 0.1667, 0.488], ["C", 0.1667, 0.6667, 0.4743], ["C", 0.3333, 0.0, 0.4743], ["C", 0.1667, 0.1667, 0.4743], ["C", 0.3333, 0.5, 0.4743], ["C", 0.5, 0.8333, 0.4743], ["C", 0.5, 0.3333, 0.4743], ["C", 0.6667, 0.6667, 0.4743], ["C", 0.8333, 0.0, 0.4743], ["C", 0.6667, 0.1667, 0.4743], ["C", 0.8333, 0.5, 0.4743], ["C", 0.0, 0.8333, 0.4743], ["C", 0.0, 0.3333, 0.4743], ["Si", 0.1667, 0.6667, 0.4331], ["Si", 0.3333, 0.0, 0.4331], ["Si", 0.1667, 0.1667, 0.4331], ["Si", 0.3333, 0.5, 0.4331], ["Si", 0.5, 0.8333, 0.4331], ["Si", 0.5, 0.3333, 0.4331], ["Si", 0.6667, 0.6667, 0.4331], ["Si", 0.8333, 0.0, 0.4331], ["Si", 0.6667, 0.1667, 0.4331], ["Si", 0.8333, 0.5, 0.4331], ["Si", 0.0, 0.8333, 0.4331], ["Si", 0.0, 0.3333, 0.4331], ["C", 1.0, 0.5, 0.4195], ["C", 0.1667, 0.8333, 0.4195], ["C", 0.0, 0.0, 0.4195], ["C", 0.1667, 0.3333, 0.4195], ["C", 0.3333, 0.6667, 0.4195], ["C", 0.3333, 0.1667, 0.4195], ["C", 0.5, 0.5, 0.4195], ["C", 0.6667, 0.8333, 0.4195], ["C", 0.5, 1.0, 0.4195], ["C", 0.6667, 0.3333, 0.4195], ["C", 0.8333, 0.6667, 0.4195], ["C", 0.8333, 0.1667, 0.4195], ["Si", 1.0, 0.5, 0.3781], ["Si", 0.1667, 0.8333, 0.3781], ["Si", 0.0, 0.0, 0.3781], ["Si", 0.1667, 0.3333, 0.3781], ["Si", 0.3333, 0.6667, 0.3781], ["Si", 0.3333, 0.1667, 0.3781], ["Si", 0.5, 0.5, 0.3781], ["Si", 0.6667, 0.8333, 0.3781], ["Si", 0.5, 1.0, 0.3781], ["Si", 0.6667, 0.3333, 0.3781], ["Si", 0.8333, 0.6667, 0.3781], ["Si", 0.8333, 0.1667, 0.3781], ["C", 0.1667, 0.6667, 0.3644], ["C", 0.3333, 0.0, 0.3644], ["C", 0.1667, 0.1667, 0.3644], ["C", 0.3333, 0.5, 0.3644], ["C", 0.5, 0.8333, 0.3644], ["C", 0.5, 0.3333, 0.3644], ["C", 0.6667, 0.6667, 0.3644], ["C", 0.8333, 0.0, 0.3644], ["C", 0.6667, 0.1667, 0.3644], ["C", 0.8333, 0.5, 0.3644], ["C", 0.0, 0.8333, 0.3644], ["C", 0.0, 0.3333, 0.3644], ["H", 0.1667, 0.6667, 0.341], ["H", 0.3333, 0.0, 0.341], ["H", 0.1667, 0.1667, 0.341], ["H", 0.3333, 0.5, 0.341], ["H", 0.5, 0.8333, 0.341], ["H", 0.5, 0.3333, 0.341], ["H", 0.6667, 0.6667, 0.341], ["H", 0.8333, 0.0, 0.341], ["H", 0.6667, 0.1667, 0.341], ["H", 0.8333, 0.5, 0.341], ["H", 0.0, 0.8333, 0.341], ["H", 0.0, 0.3333, 0.341], ["Si", 0.998, 0.5026, 0.0019], ["Si", 0.1678, 0.8351, 0.0003], ["Si", 0.9923, 0.9968, 0.9975], ["Si", 0.1659, 0.3349, 0.9988], ["Si", 0.3319, 0.6623, 0.9996], ["Si", 0.3291, 0.1649, 0.0006], ["Si", 0.4917, 0.4968, 0.0006], ["Si", 0.6612, 0.8329, 0.9996], ["Si", 0.5001, 0.0045, 0.9987], ["Si", 0.6648, 0.3376, 0.0028], ["Si", 0.834, 0.667, 0.9984], ["Si", 0.8289, 0.1714, 0.9981], ["C", 0.1674, 0.6676, 0.0137], ["C", 0.3331, 0.0007, 0.0135], ["C", 0.1602, 0.1649, 0.0123], ["C", 0.3288, 0.4981, 0.015], ["C", 0.4956, 0.8339, 0.0126], ["C", 0.495, 0.3331, 0.0145], ["C", 0.6643, 0.6652, 0.0124], ["C", 0.8291, 0.0027, 0.0122], ["C", 0.6656, 0.1686, 0.014], ["C", 0.8332, 0.5038, 0.0147], ["C", 0.999, 0.8346, 0.013], ["C", 0.9979, 0.3334, 0.0127], ["Si", 0.1672, 0.6669, 0.055], ["Si", 0.3335, 0.0001, 0.0548], ["Si", 0.165, 0.1662, 0.0542], ["Si", 0.3324, 0.4995, 0.0553], ["Si", 0.4991, 0.8334, 0.0544], ["Si", 0.4987, 0.3333, 0.0553], ["Si", 0.6665, 0.6664, 0.0543], ["Si", 0.8328, 0.0009, 0.0541], ["Si", 0.6668, 0.1663, 0.055], ["Si", 0.8336, 0.5014, 0.0554], ["Si", 0.9997, 0.8338, 0.0544], ["Si", 0.9996, 0.3327, 0.0546], ["C", 0.1667, 0.5, 0.0685], ["C", 0.3333, 0.8333, 0.0685], ["C", 0.1667, 1.0, 0.0685], ["C", 0.3333, 0.3333, 0.0685], ["C", 0.5, 0.6667, 0.0685], ["C", 0.5, 0.1667, 0.0685], ["C", 0.6667, 0.5, 0.0685], ["C", 0.8333, 0.8333, 0.0685], ["C", 0.6667, 1.0, 0.0685], ["C", 0.8333, 0.3333, 0.0685], ["C", 0.0, 0.6667, 0.0685], ["C", 0.0, 0.1667, 0.0685], ["Si", 0.1667, 0.5, 0.1099], ["Si", 0.3333, 0.8333, 0.1099], ["Si", 0.1667, 1.0, 0.1099], ["Si", 0.3333, 0.3333, 0.1099], ["Si", 0.5, 0.6667, 0.1099], ["Si", 0.5, 0.1667, 0.1099], ["Si", 0.6667, 0.5, 0.1099], ["Si", 0.8333, 0.8333, 0.1099], ["Si", 0.6667, 1.0, 0.1099], ["Si", 0.8333, 0.3333, 0.1099], ["Si", 0.0, 0.6667, 0.1099], ["Si", 0.0, 0.1667, 0.1099], ["C", 0.1667, 0.6667, 0.1236], ["C", 0.3333, 0.0, 0.1236], ["C", 0.1667, 0.1667, 0.1236], ["C", 0.3333, 0.5, 0.1236], ["C", 0.5, 0.8333, 0.1236], ["C", 0.5, 0.3333, 0.1236], ["C", 0.6667, 0.6667, 0.1236], ["C", 0.8333, 0.0, 0.1236], ["C", 0.6667, 0.1667, 0.1236], ["C", 0.8333, 0.5, 0.1236], ["C", 0.0, 0.8333, 0.1236], ["C", 0.0, 0.3333, 0.1236], ["Si", 0.1667, 0.6667, 0.1648], ["Si", 0.3333, 0.0, 0.1648], ["Si", 0.1667, 0.1667, 0.1648], ["Si", 0.3333, 0.5, 0.1648], ["Si", 0.5, 0.8333, 0.1648], ["Si", 0.5, 0.3333, 0.1648], ["Si", 0.6667, 0.6667, 0.1648], ["Si", 0.8333, 0.0, 0.1648], ["Si", 0.6667, 0.1667, 0.1648], ["Si", 0.8333, 0.5, 0.1648], ["Si", 0.0, 0.8333, 0.1648], ["Si", 0.0, 0.3333, 0.1648], ["C", 1.0, 0.5, 0.1784], ["C", 0.1667, 0.8333, 0.1784], ["C", 0.0, 0.0, 0.1784], ["C", 0.1667, 0.3333, 0.1784], ["C", 0.3333, 0.6667, 0.1784], ["C", 0.3333, 0.1667, 0.1784], ["C", 0.5, 0.5, 0.1784], ["C", 0.6667, 0.8333, 0.1784], ["C", 0.5, 1.0, 0.1784], ["C", 0.6667, 0.3333, 0.1784], ["C", 0.8333, 0.6667, 0.1784], ["C", 0.8333, 0.1667, 0.1784], ["Si", 1.0, 0.5, 0.2197], ["Si", 0.1667, 0.8333, 0.2197], ["Si", 0.0, 0.0, 0.2197], ["Si", 0.1667, 0.3333, 0.2197], ["Si", 0.3333, 0.6667, 0.2197], ["Si", 0.3333, 0.1667, 0.2197], ["Si", 0.5, 0.5, 0.2197], ["Si", 0.6667, 0.8333, 0.2197], ["Si", 0.5, 1.0, 0.2197], ["Si", 0.6667, 0.3333, 0.2197], ["Si", 0.8333, 0.6667, 0.2197], ["Si", 0.8333, 0.1667, 0.2197], ["C", 0.1667, 0.6667, 0.2335], ["C", 0.3333, 0.0, 0.2335], ["C", 0.1667, 0.1667, 0.2335], ["C", 0.3333, 0.5, 0.2335], ["C", 0.5, 0.8333, 0.2335], ["C", 0.5, 0.3333, 0.2335], ["C", 0.6667, 0.6667, 0.2335], ["C", 0.8333, 0.0, 0.2335], ["C", 0.6667, 0.1667, 0.2335], ["C", 0.8333, 0.5, 0.2335], ["C", 0.0, 0.8333, 0.2335], ["C", 0.0, 0.3333, 0.2335], ["H", 0.1667, 0.6667, 0.2568], ["H", 0.3333, 0.0, 0.2568], ["H", 0.1667, 0.1667, 0.2568], ["H", 0.3333, 0.5, 0.2568], ["H", 0.5, 0.8333, 0.2568], ["H", 0.5, 0.3333, 0.2568], ["H", 0.6667, 0.6667, 0.2568], ["H", 0.8333, 0.0, 0.2568], ["H", 0.6667, 0.1667, 0.2568], ["H", 0.8333, 0.5, 0.2568], ["H", 0.0, 0.8333, 0.2568], ["H", 0.0, 0.3333, 0.2568], ["O", 0.8623, 0.1526, 0.6319], ["N", 0.9886, 0.4993, 0.7262], ["O", 0.03, 0.7679, 0.7826], ["O", 0.7974, 0.509, 0.6746], ["O", 0.3559, 0.9938, 0.8709], ["N", 0.9844, 0.8647, 0.8418], ["Hf", 0.0401, 0.9276, 0.7541], ["Hf", 0.6216, 0.2076, 0.9381], ["O", 0.2676, 0.3225, 0.7072], ["Hf", 0.3608, 0.3422, 0.6598], ["O", 0.7406, 0.1151, 0.6829], ["N", 0.8496, 0.6737, 0.9602], ["Hf", 0.1954, 0.6958, 0.8831], ["O", 0.4925, 0.4332, 0.7374], ["N", 0.1826, 0.3584, 0.9598], ["N", 0.8402, 0.1725, 0.752], ["O", 0.1157, 0.6654, 0.8426], ["Hf", 0.7966, 0.8103, 0.9397], ["O", 0.7778, 0.6027, 0.7262], ["Hf", 0.463, 0.6114, 0.8859], ["O", 0.3409, 0.1895, 0.6324], ["O", 0.2745, 0.6389, 0.7806], ["O", 0.008, 0.5239, 0.7974], ["B", 0.3346, 0.5095, 0.9535], ["O", 0.8933, 0.9262, 0.9019], ["Hf", 0.9881, 0.0529, 0.8245], ["O", 0.1717, 0.8248, 0.9645], ["Hf", 0.2749, 0.2821, 0.8017], ["O", 0.6724, 0.8449, 0.6328], ["O", 0.9677, 0.2389, 0.9028], ["B", 0.3955, 0.8078, 0.7092], ["O", 0.9662, 0.9778, 0.962], ["O", 0.2613, 0.335, 0.7592], ["O", 0.418, 0.9408, 0.7019], ["O", 0.0836, 0.552, 0.9132], ["O", 0.5738, 0.2271, 0.8659], ["O", 0.3702, 0.4985, 0.8137], ["O", 0.8367, 0.8567, 0.7511], ["O", 0.3281, 0.7456, 0.7365], ["Hf", 0.1716, 0.003, 0.8733], ["Hf", 0.8029, 0.0559, 0.8923], ["B", 0.381, 0.6933, 0.759], ["O", 0.1437, 0.8553, 0.6317], ["O", 0.5028, 0.2864, 0.9184], ["O", 0.8277, 0.0084, 0.8536], ["Hf", 0.5454, 0.1063, 0.6777], ["O", 0.8154, 0.6331, 0.6311], ["B", 0.5035, 0.0918, 0.8769], ["O", 0.0979, 0.798, 0.7305], ["O", 0.6971, 0.6378, 0.9045], ["O", 0.4547, 0.4841, 0.9649], ["O", 0.5155, 0.0279, 0.9633], ["O", 0.6924, 0.3692, 0.6326], ["Hf", 0.6261, 0.4225, 0.7064], ["Hf", 0.7989, 0.7707, 0.8684], ["O", 0.1949, 0.3363, 0.6354], ["Hf", 0.6598, 0.4212, 0.887], ["Hf", 0.6765, 0.6621, 0.7564], ["O", 0.1124, 0.0788, 0.7224], ["B", 0.0523, 0.8859, 0.6479], ["O", 0.5067, 0.6961, 0.7576], ["O", 0.0876, 0.7976, 0.8994], ["O", 0.7223, 0.6195, 0.7952], ["O", 0.8225, 0.0208, 0.7967], ["O", 0.6649, 0.3492, 0.9679], ["O", 0.2835, 0.5769, 0.8622], ["B", 0.1573, 0.6139, 0.6473], ["O", 0.3521, 0.4952, 0.9216], ["Hf", 0.3186, 0.2773, 0.9331], ["O", 0.4723, 0.3236, 0.8079], ["Hf", 0.0944, 0.6375, 0.7597], ["O", 0.3236, 0.1619, 0.9652], ["O", 0.4794, 0.4439, 0.8703], ["O", 0.0298, 0.5245, 0.6317], ["O", 0.3346, 0.6348, 0.9639], ["N", 0.7705, 0.5638, 0.8512], ["O", 0.5092, 0.0284, 0.6363], ["B", 0.8298, 0.0955, 0.7746], ["O", 0.7822, 0.3683, 0.9129], ["O", 0.9974, 0.5095, 0.9657], ["O", 0.9979, 0.9747, 0.6344], ["O", 0.4923, 0.5159, 0.6321], ["O", 0.4681, 0.2475, 0.6811], ["Hf", 0.8604, 0.0366, 0.6663], ["O", 0.6234, 0.8429, 0.9051], ["Hf", 0.5712, 0.7073, 0.6672], ["Hf", 0.0232, 0.6824, 0.9399], ["O", 0.1972, 0.1359, 0.9042], ["O", 0.6571, 0.8277, 0.964], ["O", 0.8303, 0.1994, 0.961], ["O", 0.1092, 0.0716, 0.787], ["O", 0.6064, 0.7099, 0.8506], ["Hf", 0.5678, 0.5137, 0.8275], ["O", 0.011, 0.8389, 0.6746], ["O", 0.1939, 0.1472, 0.8418], ["O", 0.6723, 0.2647, 0.7124], ["O", 0.3874, 0.782, 0.9024], ["N", 0.5857, 0.0456, 0.8971], ["Hf", 0.9455, 0.6631, 0.8214], ["O", 0.7477, 0.8469, 0.6857], ["O", 0.5302, 0.5161, 0.6829], ["O", 0.4388, 0.7344, 0.6918], ["O", 0.0929, 0.3018, 0.8169], ["B", 0.1251, 0.1953, 0.7096], ["Hf", 0.8693, 0.2802, 0.7169], ["Hf", 0.9887, 0.6609, 0.6981], ["O", 0.0133, 0.1984, 0.6944], ["B", 0.5249, 0.8931, 0.9035], ["O", 0.1421, 0.6534, 0.674], ["Hf", 0.1854, 0.5163, 0.8203], ["B", 0.3434, 0.3663, 0.7358], ["O", 0.2936, 0.6579, 0.6339], ["Hf", 0.0069, 0.3587, 0.9374], ["B", 0.7711, 0.5041, 0.6455]]}, "structure_after_r2scan": {"lattice_angstrom": [[9.228, 5.328, 0.0], [-9.228, 5.328, 0.0], [0.0, 0.0, 45.836]], "sites_fractional": [["Si", 0.006, 0.5027, 0.5965], ["Si", 0.1643, 0.8374, 0.5966], ["Si", 0.9997, 0.9953, 0.5974], ["Si", 0.1706, 0.3321, 0.6003], ["Si", 0.3269, 0.6656, 0.5981], ["Si", 0.3348, 0.1685, 0.5974], ["Si", 0.4983, 0.5027, 0.5967], ["Si", 0.6677, 0.8355, 0.5978], ["Si", 0.5016, 0.0043, 0.601], ["Si", 0.6707, 0.3369, 0.5967], ["Si", 0.83, 0.6603, 0.5957], ["Si", 0.8397, 0.1655, 0.5986], ["C", 0.1674, 0.6718, 0.5832], ["C", 0.3356, 0.0017, 0.5849], ["C", 0.1652, 0.1645, 0.5847], ["C", 0.3311, 0.5008, 0.5843], ["C", 0.4983, 0.8343, 0.5863], ["C", 0.5021, 0.3361, 0.584], ["C", 0.6663, 0.6678, 0.584], ["C", 0.8348, 0.9982, 0.5839], ["C", 0.6697, 0.1674, 0.5859], ["C", 0.8372, 0.499, 0.5828], ["C", 0.9958, 0.8299, 0.5832], ["C", 0.0044, 0.334, 0.5852], ["Si", 0.167, 0.6678, 0.5425], ["Si", 0.3343, 0.0002, 0.5433], ["Si", 0.1659, 0.1664, 0.5433], ["Si", 0.3322, 0.4998, 0.5431], ["Si", 0.4992, 0.8336, 0.5438], ["Si", 0.5003, 0.3337, 0.5428], ["Si", 0.6664, 0.6671, 0.5427], ["Si", 0.8338, 0.9995, 0.5429], ["Si", 0.6671, 0.1665, 0.5437], ["Si", 0.8343, 0.4996, 0.5422], ["Si", 0.9989, 0.8327, 0.5424], ["Si", 0.0011, 0.3332, 0.5435], ["C", 0.1667, 0.5, 0.5293], ["C", 0.3333, 0.8333, 0.5293], ["C", 0.1667, 1.0, 0.5293], ["C", 0.3333, 0.3333, 0.5293], ["C", 0.5, 0.6667, 0.5293], ["C", 0.5, 0.1667, 0.5293], ["C", 0.6667, 0.5, 0.5293], ["C", 0.8333, 0.8333, 0.5293], ["C", 0.6667, 1.0, 0.5293], ["C", 0.8333, 0.3333, 0.5293], ["C", 0.0, 0.6667, 0.5293], ["C", 0.0, 0.1667, 0.5293], ["Si", 0.1667, 0.5, 0.488], ["Si", 0.3333, 0.8333, 0.488], ["Si", 0.1667, 1.0, 0.488], ["Si", 0.3333, 0.3333, 0.488], ["Si", 0.5, 0.6667, 0.488], ["Si", 0.5, 0.1667, 0.488], ["Si", 0.6667, 0.5, 0.488], ["Si", 0.8333, 0.8333, 0.488], ["Si", 0.6667, 1.0, 0.488], ["Si", 0.8333, 0.3333, 0.488], ["Si", 0.0, 0.6667, 0.488], ["Si", 0.0, 0.1667, 0.488], ["C", 0.1667, 0.6667, 0.4743], ["C", 0.3333, 0.0, 0.4743], ["C", 0.1667, 0.1667, 0.4743], ["C", 0.3333, 0.5, 0.4743], ["C", 0.5, 0.8333, 0.4743], ["C", 0.5, 0.3333, 0.4743], ["C", 0.6667, 0.6667, 0.4743], ["C", 0.8333, 0.0, 0.4743], ["C", 0.6667, 0.1667, 0.4743], ["C", 0.8333, 0.5, 0.4743], ["C", 0.0, 0.8333, 0.4743], ["C", 0.0, 0.3333, 0.4743], ["Si", 0.1667, 0.6667, 0.4331], ["Si", 0.3333, 0.0, 0.4331], ["Si", 0.1667, 0.1667, 0.4331], ["Si", 0.3333, 0.5, 0.4331], ["Si", 0.5, 0.8333, 0.4331], ["Si", 0.5, 0.3333, 0.4331], ["Si", 0.6667, 0.6667, 0.4331], ["Si", 0.8333, 0.0, 0.4331], ["Si", 0.6667, 0.1667, 0.4331], ["Si", 0.8333, 0.5, 0.4331], ["Si", 0.0, 0.8333, 0.4331], ["Si", 0.0, 0.3333, 0.4331], ["C", 1.0, 0.5, 0.4195], ["C", 0.1667, 0.8333, 0.4195], ["C", 0.0, 0.0, 0.4195], ["C", 0.1667, 0.3333, 0.4195], ["C", 0.3333, 0.6667, 0.4195], ["C", 0.3333, 0.1667, 0.4195], ["C", 0.5, 0.5, 0.4195], ["C", 0.6667, 0.8333, 0.4195], ["C", 0.5, 1.0, 0.4195], ["C", 0.6667, 0.3333, 0.4195], ["C", 0.8333, 0.6667, 0.4195], ["C", 0.8333, 0.1667, 0.4195], ["Si", 1.0, 0.5, 0.3781], ["Si", 0.1667, 0.8333, 0.3781], ["Si", 0.0, 0.0, 0.3781], ["Si", 0.1667, 0.3333, 0.3781], ["Si", 0.3333, 0.6667, 0.3781], ["Si", 0.3333, 0.1667, 0.3781], ["Si", 0.5, 0.5, 0.3781], ["Si", 0.6667, 0.8333, 0.3781], ["Si", 0.5, 1.0, 0.3781], ["Si", 0.6667, 0.3333, 0.3781], ["Si", 0.8333, 0.6667, 0.3781], ["Si", 0.8333, 0.1667, 0.3781], ["C", 0.1667, 0.6667, 0.3644], ["C", 0.3333, 0.0, 0.3644], ["C", 0.1667, 0.1667, 0.3644], ["C", 0.3333, 0.5, 0.3644], ["C", 0.5, 0.8333, 0.3644], ["C", 0.5, 0.3333, 0.3644], ["C", 0.6667, 0.6667, 0.3644], ["C", 0.8333, 0.0, 0.3644], ["C", 0.6667, 0.1667, 0.3644], ["C", 0.8333, 0.5, 0.3644], ["C", 0.0, 0.8333, 0.3644], ["C", 0.0, 0.3333, 0.3644], ["H", 0.1667, 0.6667, 0.341], ["H", 0.3333, 0.0, 0.341], ["H", 0.1667, 0.1667, 0.341], ["H", 0.3333, 0.5, 0.341], ["H", 0.5, 0.8333, 0.341], ["H", 0.5, 0.3333, 0.341], ["H", 0.6667, 0.6667, 0.341], ["H", 0.8333, 0.0, 0.341], ["H", 0.6667, 0.1667, 0.341], ["H", 0.8333, 0.5, 0.341], ["H", 0.0, 0.8333, 0.341], ["H", 0.0, 0.3333, 0.341], ["Si", 0.9985, 0.5003, 0.0017], ["Si", 0.1669, 0.8319, 1.0], ["Si", 0.9951, 0.9965, 0.9983], ["Si", 0.1682, 0.3351, 0.9986], ["Si", 0.3344, 0.6615, 0.9994], ["Si", 0.3306, 0.1636, 0.001], ["Si", 0.4942, 0.4959, 0.001], ["Si", 0.6642, 0.831, 0.0], ["Si", 0.501, 0.0013, 0.9995], ["Si", 0.6662, 0.3349, 0.0029], ["Si", 0.835, 0.6665, 0.9995], ["Si", 0.8316, 0.1699, 0.9985], ["C", 0.1685, 0.6657, 0.0134], ["C", 0.333, 0.998, 0.0135], ["C", 0.1625, 0.1649, 0.0125], ["C", 0.3311, 0.4977, 0.015], ["C", 0.4979, 0.8321, 0.0127], ["C", 0.4971, 0.3319, 0.0145], ["C", 0.6651, 0.6637, 0.0131], ["C", 0.8311, 0.0016, 0.0125], ["C", 0.667, 0.1665, 0.0143], ["C", 0.834, 0.5016, 0.0148], ["C", 0.0009, 0.8343, 0.0135], ["C", 0.9997, 0.3326, 0.0128], ["Si", 0.1674, 0.6666, 0.0548], ["Si", 0.3331, 0.9993, 0.0547], ["Si", 0.1653, 0.1662, 0.0543], ["Si", 0.3325, 0.4993, 0.0553], ["Si", 0.4993, 0.8329, 0.0544], ["Si", 0.4992, 0.3332, 0.0553], ["Si", 0.6664, 0.6658, 0.0546], ["Si", 0.833, 0.0008, 0.0542], ["Si", 0.6671, 0.166, 0.0551], ["Si", 0.8337, 0.501, 0.0554], ["Si", 0.0002, 0.8338, 0.0545], ["Si", 0.9999, 0.3326, 0.0546], ["C", 0.1667, 0.5, 0.0685], ["C", 0.3333, 0.8333, 0.0685], ["C", 0.1667, 1.0, 0.0685], ["C", 0.3333, 0.3333, 0.0685], ["C", 0.5, 0.6667, 0.0685], ["C", 0.5, 0.1667, 0.0685], ["C", 0.6667, 0.5, 0.0685], ["C", 0.8333, 0.8333, 0.0685], ["C", 0.6667, 1.0, 0.0685], ["C", 0.8333, 0.3333, 0.0685], ["C", 0.0, 0.6667, 0.0685], ["C", 0.0, 0.1667, 0.0685], ["Si", 0.1667, 0.5, 0.1099], ["Si", 0.3333, 0.8333, 0.1099], ["Si", 0.1667, 1.0, 0.1099], ["Si", 0.3333, 0.3333, 0.1099], ["Si", 0.5, 0.6667, 0.1099], ["Si", 0.5, 0.1667, 0.1099], ["Si", 0.6667, 0.5, 0.1099], ["Si", 0.8333, 0.8333, 0.1099], ["Si", 0.6667, 1.0, 0.1099], ["Si", 0.8333, 0.3333, 0.1099], ["Si", 0.0, 0.6667, 0.1099], ["Si", 0.0, 0.1667, 0.1099], ["C", 0.1667, 0.6667, 0.1236], ["C", 0.3333, 0.0, 0.1236], ["C", 0.1667, 0.1667, 0.1236], ["C", 0.3333, 0.5, 0.1236], ["C", 0.5, 0.8333, 0.1236], ["C", 0.5, 0.3333, 0.1236], ["C", 0.6667, 0.6667, 0.1236], ["C", 0.8333, 0.0, 0.1236], ["C", 0.6667, 0.1667, 0.1236], ["C", 0.8333, 0.5, 0.1236], ["C", 0.0, 0.8333, 0.1236], ["C", 0.0, 0.3333, 0.1236], ["Si", 0.1667, 0.6667, 0.1648], ["Si", 0.3333, 0.0, 0.1648], ["Si", 0.1667, 0.1667, 0.1648], ["Si", 0.3333, 0.5, 0.1648], ["Si", 0.5, 0.8333, 0.1648], ["Si", 0.5, 0.3333, 0.1648], ["Si", 0.6667, 0.6667, 0.1648], ["Si", 0.8333, 0.0, 0.1648], ["Si", 0.6667, 0.1667, 0.1648], ["Si", 0.8333, 0.5, 0.1648], ["Si", 0.0, 0.8333, 0.1648], ["Si", 0.0, 0.3333, 0.1648], ["C", 1.0, 0.5, 0.1784], ["C", 0.1667, 0.8333, 0.1784], ["C", 0.0, 0.0, 0.1784], ["C", 0.1667, 0.3333, 0.1784], ["C", 0.3333, 0.6667, 0.1784], ["C", 0.3333, 0.1667, 0.1784], ["C", 0.5, 0.5, 0.1784], ["C", 0.6667, 0.8333, 0.1784], ["C", 0.5, 1.0, 0.1784], ["C", 0.6667, 0.3333, 0.1784], ["C", 0.8333, 0.6667, 0.1784], ["C", 0.8333, 0.1667, 0.1784], ["Si", 1.0, 0.5, 0.2197], ["Si", 0.1667, 0.8333, 0.2197], ["Si", 0.0, 0.0, 0.2197], ["Si", 0.1667, 0.3333, 0.2197], ["Si", 0.3333, 0.6667, 0.2197], ["Si", 0.3333, 0.1667, 0.2197], ["Si", 0.5, 0.5, 0.2197], ["Si", 0.6667, 0.8333, 0.2197], ["Si", 0.5, 1.0, 0.2197], ["Si", 0.6667, 0.3333, 0.2197], ["Si", 0.8333, 0.6667, 0.2197], ["Si", 0.8333, 0.1667, 0.2197], ["C", 0.1667, 0.6667, 0.2335], ["C", 0.3333, 0.0, 0.2335], ["C", 0.1667, 0.1667, 0.2335], ["C", 0.3333, 0.5, 0.2335], ["C", 0.5, 0.8333, 0.2335], ["C", 0.5, 0.3333, 0.2335], ["C", 0.6667, 0.6667, 0.2335], ["C", 0.8333, 0.0, 0.2335], ["C", 0.6667, 0.1667, 0.2335], ["C", 0.8333, 0.5, 0.2335], ["C", 0.0, 0.8333, 0.2335], ["C", 0.0, 0.3333, 0.2335], ["H", 0.1667, 0.6667, 0.2568], ["H", 0.3333, 0.0, 0.2568], ["H", 0.1667, 0.1667, 0.2568], ["H", 0.3333, 0.5, 0.2568], ["H", 0.5, 0.8333, 0.2568], ["H", 0.5, 0.3333, 0.2568], ["H", 0.6667, 0.6667, 0.2568], ["H", 0.8333, 0.0, 0.2568], ["H", 0.6667, 0.1667, 0.2568], ["H", 0.8333, 0.5, 0.2568], ["H", 0.0, 0.8333, 0.2568], ["H", 0.0, 0.3333, 0.2568], ["O", 0.8622, 0.1493, 0.6329], ["N", 0.9843, 0.4826, 0.7255], ["O", 0.0221, 0.7452, 0.7825], ["O", 0.7963, 0.5024, 0.6745], ["O", 0.3497, 0.9657, 0.8759], ["N", 0.9717, 0.8419, 0.8421], ["Hf", 0.0368, 0.9081, 0.7544], ["Hf", 0.6396, 0.1941, 0.9398], ["O", 0.2629, 0.3039, 0.7085], ["Hf", 0.3591, 0.3323, 0.6601], ["O", 0.7304, 0.089, 0.6833], ["N", 0.8511, 0.6732, 0.962], ["Hf", 0.2125, 0.7079, 0.8823], ["O", 0.49, 0.4115, 0.7377], ["N", 0.1868, 0.3619, 0.96], ["N", 0.85, 0.1677, 0.7515], ["O", 0.1207, 0.6638, 0.843], ["Hf", 0.8109, 0.8145, 0.9402], ["O", 0.7757, 0.5854, 0.7268], ["Hf", 0.417, 0.5552, 0.8796], ["O", 0.3407, 0.1826, 0.6325], ["O", 0.265, 0.6076, 0.7804], ["O", 0.0025, 0.5035, 0.7983], ["B", 0.3359, 0.5059, 0.9534], ["O", 0.9238, 0.9274, 0.8997], ["Hf", 0.9788, 0.0278, 0.824], ["O", 0.1634, 0.8154, 0.9641], ["Hf", 0.2695, 0.2581, 0.8034], ["O", 0.6744, 0.8422, 0.6337], ["O", 0.9865, 0.2348, 0.9023], ["B", 0.3902, 0.7903, 0.7099], ["O", 0.971, 0.9791, 0.9627], ["O", 0.2633, 0.3156, 0.7609], ["O", 0.4118, 0.9236, 0.7031], ["O", 0.105, 0.5611, 0.9137], ["O", 0.5729, 0.2007, 0.869], ["O", 0.3617, 0.4708, 0.8192], ["O", 0.8337, 0.8403, 0.753], ["O", 0.3223, 0.7253, 0.7371], ["Hf", 0.1594, 0.9912, 0.8775], ["Hf", 0.8211, 0.052, 0.8918], ["B", 0.372, 0.6671, 0.759], ["O", 0.144, 0.848, 0.632], ["O", 0.5239, 0.2818, 0.9205], ["O", 0.8229, 0.9943, 0.8531], ["Hf", 0.5392, 0.0888, 0.6786], ["O", 0.8162, 0.631, 0.6315], ["B", 0.5032, 0.0651, 0.8797], ["O", 0.0947, 0.7785, 0.7309], ["O", 0.7563, 0.6269, 0.906], ["O", 0.4576, 0.48, 0.9652], ["O", 0.5169, 0.0197, 0.9641], ["O", 0.6909, 0.3663, 0.6326], ["Hf", 0.6246, 0.4065, 0.7063], ["Hf", 0.7927, 0.749, 0.87], ["O", 0.1965, 0.3324, 0.6358], ["Hf", 0.6732, 0.4045, 0.8879], ["Hf", 0.6719, 0.6452, 0.7559], ["O", 0.1081, 0.0609, 0.7233], ["B", 0.0523, 0.8776, 0.648], ["O", 0.4984, 0.6721, 0.7584], ["O", 0.0922, 0.7908, 0.8998], ["O", 0.709, 0.5976, 0.7946], ["O", 0.818, 0.0076, 0.7959], ["O", 0.6697, 0.3391, 0.968], ["O", 0.2344, 0.5282, 0.8631], ["B", 0.159, 0.6095, 0.6475], ["O", 0.3584, 0.4911, 0.921], ["Hf", 0.3455, 0.2841, 0.9337], ["O", 0.4656, 0.296, 0.8093], ["Hf", 0.0875, 0.6159, 0.7596], ["O", 0.3264, 0.1607, 0.9657], ["O", 0.4849, 0.4142, 0.8724], ["O", 0.03, 0.522, 0.6322], ["O", 0.3425, 0.6352, 0.9638], ["N", 0.7669, 0.5408, 0.8503], ["O", 0.5068, 0.0197, 0.6367], ["B", 0.8312, 0.0857, 0.7738], ["O", 0.8037, 0.3545, 0.9135], ["O", 0.9964, 0.5042, 0.9654], ["O", 0.9979, 0.9672, 0.6347], ["O", 0.4929, 0.5093, 0.6327], ["O", 0.464, 0.2332, 0.6815], ["Hf", 0.8508, 0.0162, 0.6653], ["O", 0.6613, 0.8427, 0.9075], ["Hf", 0.5673, 0.693, 0.6671], ["Hf", 0.0154, 0.671, 0.9395], ["O", 0.2178, 0.1402, 0.9057], ["O", 0.6674, 0.8232, 0.9646], ["O", 0.8352, 0.1965, 0.9612], ["O", 0.1088, 0.0482, 0.7878], ["O", 0.5938, 0.6779, 0.8532], ["Hf", 0.5692, 0.4876, 0.8277], ["O", 0.0133, 0.8316, 0.675], ["O", 0.181, 0.1258, 0.8435], ["O", 0.6715, 0.2484, 0.7117], ["O", 0.4201, 0.7541, 0.8929], ["N", 0.5922, 0.0212, 0.8983], ["Hf", 0.9456, 0.6489, 0.8222], ["O", 0.7436, 0.8265, 0.6861], ["O", 0.527, 0.5036, 0.6838], ["O", 0.4373, 0.7196, 0.6927], ["O", 0.0818, 0.276, 0.8164], ["B", 0.1207, 0.1759, 0.7098], ["Hf", 0.87, 0.2638, 0.7154], ["Hf", 0.9878, 0.6482, 0.6979], ["O", 0.0095, 0.177, 0.6939], ["B", 0.5491, 0.8709, 0.9014], ["O", 0.1459, 0.645, 0.6747], ["Hf", 0.1686, 0.4871, 0.82], ["B", 0.3409, 0.345, 0.7367], ["O", 0.2949, 0.6547, 0.6341], ["Hf", 0.0148, 0.3621, 0.9353], ["B", 0.7707, 0.5004, 0.6454]]}, "definitions": "The barrier for holes is the channel's valence edge less the insulator's, and that for electrons is the insulator's conduction edge less the channel's. By our own rule, the glass's valence edge passes over one filled level for every 20 anions, which in oxides usually puts it 0.2 to 0.7 eV under the highest, and with nitrogen can put it further. Its conduction edge passes over up to as many empty levels that are spread over fewer than ten atoms.", "run_times": ["r²SCAN and HSE06 on the channel's crystal (8 atoms): 8 s on 16 vCPUs (Intel Xeon).", "melt, quench and vibrations of the glass with PET-MAD, 6 runs (110 atoms): 1,158 to 2,225 s each on 4 vCPUs (AMD EPYC, Intel Xeon).", "r²SCAN relaxation of the glass in the DFT code, 6 runs (110 atoms): 190 to 702 s each on 16 vCPUs (AMD EPYC, Intel Xeon).", "levels of the glass in the DFT code, once with HSE06 and twice with dielectric-dependent PBE0, 6 runs (110 atoms): 440 to 835 s each on 16 vCPUs (AMD EPYC, Intel Xeon).", "melt and quench of the insulator on the channel with PET-MAD, 10 runs (282 atoms): 1,174 to 3,328 s each on 16 vCPUs (AMD EPYC).", "r²SCAN relaxation of the stack in the DFT code, 10 runs (378 atoms): 289 to 834 s each on 16 vCPUs (AMD EPYC, Intel Xeon)."]}